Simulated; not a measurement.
{"formula": "Sc5P3", "space_group": "P6_3/mcm", "property": "magnetic ground state among collinear orders", "method": {"name": "r²SCAN", "program": "dft", "known_error": "On metals with no moment on V to Ni or in an f shell in our tests, it told rightly whether a magnet has a net moment or is an antiferromagnet in 4 of 7, gave moments to 7 of 18 that have no magnetic order, and made weak magnets' moments several times too large. Its competing phases and elements may have used one too. Put on one zero, their energies agreed within 0.13 meV per atom in nine of ten, but about one magnetic run in fifty ended in another state."}, "notes": ["The moments are spins alone, and a site's is that within a sphere whose radius is about 0.4 of its atom's shortest bond.", "A label such as Sc1 counts that element's sites, in the structure's order."], "caution": "Some of these results are doubtful; see the notes after them.", "values": {"magnetic_order": "antiferromagnetic", "kind_of_order_is_decided_in_this_method": false, "net_moment_μB_per_formula_unit": 0.0, "site_moments_μB": {"Sc1": [0.22, -0.22]}, "list_of_orders": [{"order": "the ground state's order (spins opposed in all of the Sc1–Sc1 pairs at 4.46 Å)", "energy_meV_per_magnetic_atom": -3.4}, {"order": "spins opposed in 1/3 of the Sc1–Sc1 pairs at 4.46 Å", "energy_meV_per_magnetic_atom": -0.4}, {"order": "spins opposed in 2/3 of the Sc1–Sc1 pairs at 4.46 Å", "energy_meV_per_magnetic_atom": -0.2}, {"order": "parallel spins", "energy_meV_per_magnetic_atom": 0}]}, "structure": {"cell": {"a": 7.72, "c": 5.572}, "sites": [["Sc", "4d", "1/3", "2/3", 0], ["Sc", "6g", 0.2516, 0, 0.25], ["P", "6g", 0.616, 0, 0.25]], "relaxed_in": "r²SCAN", "starting_structure": "a calculated one, made by putting other elements into a structure from the Materials Project or the Crystallography Open Database and relaxing it with the learned potential PET-OMat"}, "ground_state": {"method": "r²SCAN", "program": "dft", "energy_above_hull_meV_per_atom": 18}, "notes_on_the_results": {"notes": ["By their coarse meshes of k-points, the list's energies can be several meV off.", "Another structure of this formula, one built by analogy with a form of Sc₅As₃, in space group Pnma, lies 9 meV per atom below the crystal.", "The magnetic order is undecided, since the lowest states are too close to rank with confidence. One of them has a net moment of 0.9 μB per formula unit, and the values are for another. Spins are parallel out to 2.79 Å, and opposed in all of the Sc1–Sc1 pairs at 4.46 Å and in all at 5.26 Å. The spins form alternating (100) layers, 2.2 to 4.5 Å apart. DFT often gives a metal weak moments that the real one lacks, so this one's may not be real.", "This is the lowest state found from 14 collinear starts. The list's distances and energies, per magnetic atom, are from rougher runs with fewer k-points, on the structure relaxed from parallel spins. With the full k-points, and relaxed only where that promised a gain, this state lies 3.3 meV per magnetic atom below parallel spins. Relaxing this order promised next to no gain, so its structure is the one to which the parallel start relaxed. The list leaves out the state without moments, which lies at +9.9. The atoms that count as magnetic here are 2/5 of the Sc."]}}